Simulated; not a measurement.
{"formula": "Hf5Fe4In", "space_group": "P4/mmm", "property": "magnetic ground state among collinear orders", "method": {"name": "r²SCAN", "program": "dft", "known_error": "On metals of V to Ni other than oxides and halides in our tests, it told rightly whether a magnet has a net moment or is an antiferromagnet in 82 of 96, made strong magnets' net moments 14% too large on average, and gave moments to 13 of 22 that have no magnetic order. Its competing phases and elements may have used any of our builds. Put on one zero, their energies agreed within 0.13 meV per atom in nine of ten, but about one magnetic run in fifty ended in another state."}, "notes": ["The moments are spins alone, and a site's is that within a sphere whose radius is about 0.4 of its atom's shortest bond.", "A label such as Fe1 counts that element's sites, in the structure's order.", "The values with spin–orbit coupling rest on a further run, with no atom moved and the spins started along c. All the others leave it out.", "r²SCAN puts the magnetic metals Cr, Fe and Co too low in energy beside many of their compounds, so one that has been made can seem unstable, most of all where that element is among its competing phases.", "Plain r²SCAN's moments in the antiferromagnetic metals that we tested were about right where the measured ones are large, but 1 to 2 μB too high where those are about 2 μB or less. Plain r²SCAN also gives moments, small or large, to many metals that have no magnetic order."], "caution": "Some of these results are doubtful; see the notes after them.", "structure": {"cell": {"a": 3.16, "c": 16.837}, "sites": [["Hf", "1a", 0, 0, 0], ["Hf", "2g", 0, 0, 0.186], ["Hf", "2g", 0, 0, 0.3719], ["Fe", "2h", 0.5, 0.5, 0.0938], ["Fe", "2h", 0.5, 0.5, 0.2836], ["In", "1d", 0.5, 0.5, 0.5]], "relaxed_in": "r²SCAN", "starting_structure": "a calculated one from the Alexandria database"}, "values": {"magnetic_order": "antiferromagnetic", "kind_of_order_is_decided_in_this_method": true, "net_moment_μB_per_formula_unit": 0.0, "site_moments_μB": {"Fe1": [1.21, -1.21], "Fe2": [1.45, -1.45], "In": [0.05, -0.05]}, "with_spin_orbit": {"sizes_of_spin_moments_μB": {"Fe": {"from": 1.19, "to": 1.47}}}, "without_it_on_the_same_k_points": {"sizes_of_spin_moments_μB": {"Fe": {"from": 1.2, "to": 1.47}}}, "list_of_orders": [{"order": "the ground state's order (spins opposed in 2/5 of the Fe1–Fe1 pairs at 3.16 Å, none of the Fe1–Fe2 pairs at 3.20 Å and none of the Fe2–Fe2 pairs at 7.29 Å)", "energy_meV_per_magnetic_atom": -7.7}, {"order": "spins opposed in 2/5 of the Fe1–Fe1 pairs at 3.16 Å, none of the Fe1–Fe2 pairs at 3.20 Å and all of the Fe2–Fe2 pairs at 7.29 Å", "energy_meV_per_magnetic_atom": -5.5}, {"order": "parallel spins", "energy_meV_per_magnetic_atom": 0}, {"order": "spins opposed in all of the Fe1–Fe1 pairs at 3.16 Å, none of the Fe1–Fe2 pairs at 3.20 Å and all of the Fe2–Fe2 pairs at 7.29 Å (0.4 to 1.2 μB on Fe)", "energy_meV_per_magnetic_atom": 68}]}, "ground_state": {"method": "r²SCAN", "program": "dft", "energy_above_hull_meV_per_atom": 85}, "notes_on_the_results": {"notes": ["By their coarse meshes of k-points, the list's energies can be several meV off.", "Spins are opposed in 2/5 of the Fe1–Fe1 pairs at 3.16 Å and in half of the Fe2–Fe2 pairs at 3.16 Å. The spins form alternating (100) layers, 3.2 Å apart.", "This is the lowest state found from 40 collinear starts. The list's distances and energies, per Fe, are from rougher runs with fewer k-points, on one structure close to the final one. With the two compared states relaxed and with the full k-points, this state lies 5.6 meV per Fe below parallel spins. The list leaves out further states, from +10.3 up.", "In its magnetic order, a distortion strains the crystal by up to 0.9%, which is averaged out in the structure that is given."]}}